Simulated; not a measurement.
{"formula": "MnS2", "space_group": "P2_1/m", "property": "magnetic ground state among collinear orders", "method": {"name": "r²SCAN+rVV10", "program": "dft", "known_error": "On insulators without a U in our tests, it told rightly whether a magnet has a net moment or is an antiferromagnet in 124 of 135, missed measured ordered moments by 0.4 μB on average, and gave an order to 9 of 22 that really have none. Its competing phases and elements may have used any of our builds. Put on one zero, their energies agreed within 0.13 meV per atom in nine of ten, but about one magnetic run in fifty ended in another state."}, "notes": ["The moments are spins alone, and a site's is that within a sphere whose radius is about 0.4 of its atom's shortest bond.", "A label such as S1 counts that element's sites, in the structure's order.", "Without a U, the gap in r²SCAN+rVV10 of a compound with moments on an open d shell can be several times too narrow."], "caution": "Some of these results are doubtful; see the notes after them.", "structure": {"cell": {"a": 5.745, "b": 3.342, "c": 6.084, "beta": 108.36}, "sites": [["Mn", "2e", 0.2455, 0.25, 0.4991], ["S", "2e", 0.5095, 0.25, 0.2749], ["S", "2e", 0.9934, 0.25, 0.7332]], "relaxed_in": "r²SCAN+rVV10", "starting_structure": "a calculated one from the Alexandria database"}, "values": {"magnetic_order": "antiferromagnetic", "kind_of_order_is_decided_in_this_method": true, "net_moment_μB_per_formula_unit": 0.0, "site_moments_μB": {"Mn": [2.92, -2.92], "S1": [0.12, -0.12]}, "list_of_orders": [{"order": "spins opposed in none of the Mn–Mn pairs at 3.35 Å and all at 6.07 Å", "energy_meV_per_magnetic_atom": -2.2}, {"order": "parallel spins", "energy_meV_per_magnetic_atom": 0}, {"order": "the ground state's order (spins opposed in 1/3 of the Mn–Mn pairs at 3.35 Å and 2/3 at 6.07 Å)", "energy_meV_per_magnetic_atom": 0.7}, {"order": "spins opposed in 1/3 of the Mn–Mn pairs at 3.35 Å and 1/6 at 6.07 Å", "energy_meV_per_magnetic_atom": 0.9}]}, "ground_state": {"method": "r²SCAN+rVV10", "program": "dft", "energy_above_hull_meV_per_atom": 0}, "notes_on_the_results": {"notes": ["By their coarse meshes of k-points, the list's energies can be several meV off.", "The crystal's structure is within 0.1 Å of space group R-3m.", "The crystal's relaxation began in space group P-1 with 12 atoms in the primitive cell, and ended within 0.03 Å of the higher symmetry of space group P2_1/m.", "Spins are opposed in all of the Mn–Mn pairs at 3.28 Å and in none at 3.34 Å. The spins form (1 0 −1) layers 2.4 Å apart, two up and two down.", "This is the lowest state found from 21 collinear starts. The list's distances and energies, per Mn, are from rougher runs with fewer k-points, on the structure relaxed from parallel spins. With the two compared states relaxed and with the full k-points, this state lies 5.1 meV per Mn below parallel spins. The order that is lowest in the list ends 3.3 meV per Mn above this one. The list leaves out further states, from +1.1 up.", "By our own fit to the orders' energies, the couplings compete. So a non-collinear order, which this search leaves out, may be lower on the undistorted crystal, although this order's distortion can make up for that."]}}